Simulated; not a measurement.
{"formula": "Rh2InSi", "space_group": "P4/mmm", "property": "orbital make-up of the electronic states", "method": {"name": "r²SCAN, with Löwdin's projections of the states", "program": "our DFT code", "known_error": "In our tests on 61 crystals, our DFT code and VASP agreed within 0.05 eV on a centre and 1 point on a share nine times in ten, but another choice of orbitals often changes a share by 10 to 60% of itself, and typically moves a centre by 0.1 eV, or by 0.3 for an early metal's d and 0.7 for a metal's p."}, "notes": ["Our DFT code projects the states on free atoms' orbitals, made orthogonal by Löwdin's method, and our own script averages over energy, so counts and shares are approximate.", "A shell's centre is the mean energy of the middle 80% of its filled states, over all its element's atoms, and its marks are the means around their 10% and 90% points. Its count includes its share of the bonds, so a formally empty shell has one too.", "Energies are from the Fermi level, and states are counted down to −12 eV, or −17 for In 5s, In 5p and Si 3p. A shell may have gaps between its marks, so its centre is a mean and needn't be a level. Weight in a distant band can pull a mark far out, and the centre too.", "Densities of states are of both spins, and are converged to about 5%, except beside narrow peaks and in dips. Those at the Fermi level are averaged over about 0.1 eV, so beside a steep edge they take in its tail.", "The rest of the states lies in shells that aren't named, such as most elements' outer s, or in no orbital, as between the atoms. Most metals' empty p shells aren't projected on, so their neighbours' counts and shares take in part of that weight.", "These states are calculated without spin–orbit coupling, which would split In 5p."], "values": {"filled_shells": {"Rh 4d": {"electrons_per_atom": 8.4, "centre_eV": -3.27, "lower_mark_eV": -6.0, "upper_mark_eV": -1.4}, "In 5s": {"electrons_per_atom": 0.9, "centre_eV": -7.3, "lower_mark_eV": -9.7, "upper_mark_eV": -3.3}, "In 5p": {"electrons_per_atom": 2.1, "centre_eV": -4.46, "lower_mark_eV": -8.7, "upper_mark_eV": -1.3}, "Si 3p": {"electrons_per_atom": 2.6, "centre_eV": -5.37, "lower_mark_eV": -8.8, "upper_mark_eV": -1.9}}, "states_at_the_fermi_level_per_eV_per_atom": 0.28, "mean_states_per_eV_per_atom_in_ranges_from_the_fermi_level": {"−1.5 to 0 eV": 0.39, "−0.3 to 0 eV": 0.27, "0 to 0.3 eV": 0.28, "0 to 1.5 eV": 0.37}, "shares_at_the_fermi_level_percent": {"Rh 4d": 60, "In 5p": 14, "Si 3p": 14, "In 5s": 3, "the rest": 10}, "states_at_the_fermi_level_per_eV_per_atom_of_its_element": {"Rh 4d": 0.34, "In 5s": 0.034, "In 5p": 0.16, "Si 3p": 0.15}}, "structure": {"cell": {"a": 2.895, "c": 6.972}, "sites": [["Rh", "2g", 0, 0, 0.2975], ["In", "1c", 0.5, 0.5, 0], ["Si", "1d", 0.5, 0.5, 0.5]], "relaxed_in": "r²SCAN", "starting_structure": "a calculated one from the Alexandria database"}, "ground_state": {"method": "r²SCAN", "program": "our DFT code", "energy_above_hull_meV_per_atom": 38, "magnetic_order": "none"}, "notes_on_the_results": {"notes": ["Within 1.5 eV of the Fermi level the density of states, per eV and atom and averaged over about 0.1 eV, is highest (0.99) at the lower end of that range. Within 1.5 eV of the Fermi level it is lowest (0.24) at +0.30 eV.", "The remaining notes are on the crystal's structure and ground state.", "Another structure of this formula, one from Alexandria in space group Pmmn, lies 21 meV per atom below the crystal."]}, "run_times": {"this_property": ["Our DFT code, r²SCAN single point with density of states (4 atoms, 720 k-points, 5,290-point k-mesh for the density of states): 34 s on 4 vCPUs (Intel Xeon)."]}}